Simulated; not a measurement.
{"formula": "AgMn(PO4)2", "space_group": "C2/m", "property": "surface energy and band edges", "of": {"face": "(1 0 -1)", "termination": "O, with O at 0.25 Å and 2 O at 0.34 Å beneath it as cut"}, "method": {"name": "r²SCAN on a slab, with HSE06 for the band edges that are marked so", "program": "dft", "known_error": "Magnets with a gap are untested, and on ten faces of other crystals ionisation energies were on average 0.8 eV too low in r²SCAN and 0.4 eV off in HSE06, and up to 1.7 and 1.1 too low."}, "notes": ["The slab was started in the crystal's magnetic order, and no other was tried at the face.", "The band edges are the crystal's own, and leave out the face's states in the gap.", "The moments are sizes, for each element's outermost atoms, however deep those lie. Each is within a sphere whose radius is about 0.4 of its atom's shortest bond, so a change in that bond at the face changes the value by that alone.", "The cut breaks 7.7 Ag–O (2.47 Å) and 3.8 Mn–O (1.84 Å) bonds per nm², for the two new faces together.", "The slab's atoms weren't shaken in DFT, so any distortion that orders the orbitals at the face may have been missed. In our tests with a U on six faces whose ions have a choice of orbitals, shaking lowered two surface energies, by 12 and 23%.", "The slab is bare and stoichiometric. A learned potential (PET-OMat) chose its cut and starting positions, from which r²SCAN relaxed it, with its middle held. A reconstruction may have been missed.", "The remaining notes are on the crystal's structure and ground state.", "r²SCAN can choose the wrong magnetic order, or give one to a crystal that really has none."], "caution": "Some of these results are doubtful; see the notes after them.", "structure": {"cell": {"a": 7.862, "b": 5.157, "c": 6.833, "beta": 93.33}, "sites": [["Ag", "2a", 0, 0, 0], ["Mn", "2c", 0, 0, 0.5], ["P", "4i", 0.3447, 0, 0.2829], ["O", "4i", 0.2287, 0, 0.454], ["O", "4i", 0.2584, 0, 0.0795], ["O", "8j", 0.0378, 0.2553, 0.6995]], "relaxed_in": "r²SCAN", "starting_structure": "a calculated one, made by putting other elements into a structure from the Materials Project or the Crystallography Open Database and relaxing it with the learned potential PET-OMat", "slab": {"atoms": 72, "thickness_A": 15.9, "surface_cell": {"a": 5.16, "b": 10.11, "gamma": 90.0}}}, "values": {"surface_energy_J_per_m2": 0.65, "ionisation_energy_eV": 8.05, "electron_affinity_eV": 7.61, "ionisation_energy_hse06_eV": 9.0, "electron_affinity_hse06_eV": 7.25, "gap_at_face_eV": 0.19, "filled_surface_states_above_valence_top_eV": 0.14, "empty_surface_states_below_conduction_bottom_eV": 0.11, "tensile_surface_stress_averaged_over_directions_N_per_m": 1.6, "outer_atoms_move_out_from_slab_middle_A": {"O": -0.3}, "moment_within_spheres_of_topmost_atoms_μB": {"Ag": 0.36, "Mn": 2.38}, "their_moment_within_spheres_in_the_crystal_μB": {"Ag": 0.48, "Mn": 2.45}}, "ground_state": {"method": "r²SCAN", "program": "dft", "energy_above_hull_meV_per_atom": 18, "magnetic_order": "antiferromagnetic"}, "notes_on_the_results": {"notes": ["Relaxing moves O atoms by up to 1.1 Å, so the values are of a face that has rearranged, and may no longer end as it was cut.", "In r²SCAN+U (U = 1.7 eV on Mn) the crystal has a gap of 0.44 eV. Here it's relaxed and cut without the U, which our slabs keep only for closed shells, or for magnets with a clear gap. The slab's d or f electrons may still have settled in other orbitals than the crystal's, which isn't checked directly.", "The remaining notes are on the crystal's structure and ground state.", "Without a U, the gap in r²SCAN of a compound with moments on an open d shell can be several times too narrow."]}, "run_times": {"this_property": ["The learned potential PET-OMat, first guess at the structure, which DFT may not use (24 atoms): 15 s on 4 vCPUs (AMD EPYC).", "The learned potential PET-OMat, screening and relaxations of candidate slabs, 3 runs (at most 96 atoms): from 2.7 min (1 face) to 12 min (12 faces) on 16 vCPUs, summing to 18 min.", "r²SCAN relaxation in a fixed cell, 7 runs (spin-polarised, cell with vacuum): from 2.0 min (72 atoms, 15 k-points, 7 steps) to 13 min (120 atoms, 20 k-points, 8 steps) on 16 vCPUs, summing to 38 min.", "r²SCAN single point, 12 runs (spin-polarised): from 14 s (48 atoms, 60 k-points) to 9.9 min (120 atoms, 42 k-points, cell with vacuum) on 16 vCPUs, summing to 30 min.", "r²SCAN single point with band energies, 4 runs (spin-polarised): from 9 s (24 atoms, 72 k-points, bands at 1 k-point) to 12 min (120 atoms, 42 k-points, bands at 17 k-points, cell with vacuum) on 16 vCPUs, summing to 21 min.", "r²SCAN single point with band energies (24 atoms, 24 k-points, bands at 1 k-point, spin-polarised): 20 s on 4 vCPUs (Intel Xeon).", "HSE06 single point with band energies (24 atoms, 24 k-points, bands at 3 k-points, spin-polarised): 53 s on 16 vCPUs (AMD EPYC).", "HSE06 single point, 3 runs (spin-polarised, cell with vacuum): from 3.8 min (48 atoms, 8 k-points) to 12 min (96 atoms, 6 k-points) on 16 vCPUs (AMD EPYC), summing to 25 min.", "Together these used 36 vCPU-hours.", "These runs were for 3 cuts of its faces together."]}}